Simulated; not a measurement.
{"formula": "CsInNbCl6", "space_group": "C2/c", "property": "band gap", "method": {"name": "HSE06, without phonons or spin–orbit coupling", "program": "dft", "known_error": "In our one test on a magnet of a 4d or 5d metal HSE06's gap was about 2 eV wider than the measured one, and in 44 magnetic insulators of 3d metals it missed by 0.7 eV on average."}, "notes": ["The least direct gap is taken within one spin.", "HSE06's band edges were sought on its k-mesh, at points where the ground state's bands lie at or near their edges, and where its own levels pointed to a narrower gap. So a place that symmetry doesn't fix is usually taken from those bands, and is only rough.", "HSE06 with spin–orbit coupling isn't set up here for magnets.", "Spin–orbit coupling, which is left out, may change this gap.", "An atomic sphere holds only a third to three quarters of a 4d or 5d ion's spin.", "Coordinates of k are in the reciprocal axes of the conventional cell.", "The remaining notes are on the crystal's structure and ground state.", "r²SCAN+rVV10 can choose the wrong magnetic order, or give one to a crystal that really has none."], "caution": "The crystal's structure or ground state is in some doubt; see the notes after the results.", "structure": {"cell": {"a": 8.4, "b": 10.642, "c": 12.867, "beta": 95.97}, "sites": [["Cs", "4a", 0, 0, 0], ["In", "4e", 0, 0.2708, 0.25], ["Nb", "4e", 0, 0.6561, 0.25], ["Cl", "8f", 0.1486, 0.4882, 0.3464], ["Cl", "8f", 0.1717, 0.3358, 0.6133], ["Cl", "8f", 0.1814, 0.1924, 0.8435]], "relaxed_in": "r²SCAN+rVV10", "starting_structure": "a calculated one from the Alexandria database"}, "values": {"band_gap_eV": 1.48, "gap_type": "indirect", "valence_top_at": "zone-boundary point k = (0, 1, 0)", "conduction_bottom_at": "near k = (0.46, 0, −0.2)", "least_direct_gap_eV": 1.58, "least_direct_gap_at": "near k = (0.57, 0, 0)", "band_gap_with_spin_orbit_eV": null, "sizes_of_the_largest_moments_within_atomic_spheres_μB": {"Nb": 0.63}}, "ground_state": {"method": "r²SCAN+rVV10", "program": "dft", "energy_above_hull_meV_per_atom": 119, "band_gap_eV": 0.43, "magnetic_order": "ferromagnetic", "kind_of_order_is_decided_in_this_method": false}, "notes_on_the_results": {"notes": ["Both edges belong to the majority spin.", "The remaining notes are on the crystal's structure and ground state.", "The crystal's relaxation moved far from the starting structure.", "The crystal's relaxation began in space group P-31c with 18 atoms in the primitive cell, and didn't keep that symmetry.", "The magnetic order is undecided, since the lowest states are too close to rank with confidence."]}, "run_times": {"this_property": ["HSE06 single point with band energies (18 atoms, 16 k-points, bands at 7 k-points, spin-polarised): 76 s on 16 vCPUs (Intel Xeon)."]}}